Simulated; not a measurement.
{"formula": "Sr4Sn3VO12", "space_group": "Fmmm", "property": "relaxed structure and formation energy", "method": {"name": "r²SCAN+U (U = 1 eV on V)", "program": "dft", "known_error": "On oxides and halides with a U in our tests, it missed measured formation enthalpies by 0.03 eV per atom and volumes by 1% on average. Its competing phases and elements may have used any of our builds. Put on one zero, their energies agreed within 0.13 meV per atom in nine of ten, but about one magnetic run in fifty ended in another state."}, "notes": ["A learned potential took the relaxation's first steps, and DFT finished it. No distortion of lower symmetry was looked for, except any that an order of spins or orbitals brings, so the crystal may be unstable against one.", "The values with spin–orbit coupling rest on a further run, with no atom moved and the spins started along c. All the others leave it out.", "The hull is built from a list of measured and predicted phases of these elements, in the same method. Most of those were relaxed by a learned potential and then loosely by DFT, which in a few left the potential's cell as it was.", "The energies of the metals with a U, and of O₂, F₂ and Cl₂, each have a shift that is fitted to measured formation enthalpies.", "A label such as Sr1 counts that element's sites, in the structure's order.", "Our list of phases has no other structure of this formula, so none was compared.", "In our tests on six oxides and oxyhalides of Ti or V with one d electron, the gap in r²SCAN with a U was 0.1 to 0.7 eV too narrow in three, but about 0.8 too wide in the three whose measured gaps are only 0.1 to 0.2 eV.", "r²SCAN+U can choose the wrong magnetic order, or give one to a crystal that really has none.", "A U can give moments to a compound with one d electron that really has none, as it does the metal SrVO₃, and VO₂, whose ions really pair.", "With a U, an order of the d orbitals can distort a crystal far more than it really does."], "caution": "Some of these results are doubtful; see the notes after them.", "structure": {"cell": {"a": 8.051, "b": 11.305, "c": 11.353}, "sites": [["Sr", "8d", 0.25, 0, 0.25], ["Sr", "8e", 0.25, 0.25, 0], ["Sn", "4a", 0, 0, 0], ["Sn", "8c", 0, 0.25, 0.25], ["V", "4b", 0, 0, 0.5], ["O", "8f", 0.25, 0.25, 0.25], ["O", "8g", 0.2548, 0, 0], ["O", "16m", 0, 0.1199, 0.3782], ["O", "16m", 0, 0.1257, 0.125]], "relaxed_in": "r²SCAN+U (U = 1 eV on V)", "before_relaxation": {"source": "a calculated one from the Alexandria database", "space_group": "Im-3m", "cell": {"a": 8.13}, "sites": [["Sr", "8c", 0.25, 0.25, 0.25], ["Sn", "6b", 0, 0.5, 0.5], ["V", "2a", 0, 0, 0], ["O", "12d", 0.25, 0, 0.5], ["O", "12e", 0.2434, 0, 0]]}}, "values": {"formation_energy_eV_per_atom": -2.62, "energy_above_hull_meV_per_atom": 54, "band_gap_eV": 1.11, "density_g_per_cm3": 6.1, "volume_Å3_per_atom": 12.92, "magnetic_order": "ferromagnetic", "kind_of_order_is_decided_in_this_method": false, "net_moment_μB_per_formula_unit": 1.0, "formation_energy_with_spin_orbit_eV_per_atom": -2.616, "band_gap_with_spin_orbit_eV": 1.11, "dimensions_of_bonding": 3, "is_polar": false, "nearest_neighbours_Å": {"V–O": 1.94, "Sn–O": 2.0, "Sr–O": 2.83}, "neighbours": {"Sr1 and Sr2": "12 O at 2.83 to 2.85 Å [SrO₁₂ cuboctahedron]", "Sn1 and Sn2": "6 O at 2.00 to 2.07 Å [SnO₆ octahedron]", "V": "6 O (4 at 1.94 and 2 at 1.97 Å) [VO₆ octahedron]", "O1 and O4": "2 Sn at 2.00 to 2.01 Å (180° apart) and 4 Sr at 2.83 to 2.84 Å", "O2 and O3": "1 V at 1.94 to 1.97 Å, 1 Sn at 2.05 to 2.07 Å (V–O–Sn 179 to 180°) and 4 Sr at 2.83 to 2.85 Å"}, "shortest_distances_of_other_pairs_Å": {"Sr–Sn": 3.47, "Sr–V": 3.47}, "lowest_mixture_of_other_formulas": [{"formula": "SrSnO3", "space_group": "Pnma", "share_of_atoms": 0.625, "formation_energy_eV_per_atom": -2.571, "structure_is_from": "the Materials Project"}, {"formula": "Sr3V2O8", "space_group": "R-3m", "share_of_atoms": 0.325, "formation_energy_eV_per_atom": -3.057, "structure_is_from": "the Materials Project"}, {"formula": "SnO2", "space_group": "P4_2/mnm", "share_of_atoms": 0.037, "formation_energy_eV_per_atom": -1.968, "structure_is_from": "the Materials Project"}, {"formula": "Sn", "share_of_atoms": 0.013}], "energy_above_that_mixture_meV_per_atom": 54}, "notes_on_the_results": {"notes": ["Another state ties with parallel spins, which are shown by convention.", "The lowest orders that were compared lie within 1 meV per magnetic atom of each other, so in this method the crystal would order only below about 10 K, if at all, unless other pairs of spins couple more strongly.", "The crystal's structure is within 0.1 Å of space group Im-3m.", "The crystal's relaxation began in space group Im-3m with 20 atoms in the primitive cell, and didn't keep that symmetry.", "Through its 12 O, each Sr shares faces with 6 Sr, 6 Sn and 2 V, and corners with 12 Sr. Through its 6 O, each Sn shares faces with 8 Sr, and corners with 4 Sn (Sn–O–Sn 180°) and 2 V. Through its 6 O, V shares faces with 8 Sr, and corners with 6 Sn.", "The formation energy is relative to fcc Sr (ferromagnetic in r²SCAN, unlike the real metal; the moments lower that metal by about 8 meV per Sr atom), grey Sn, V's fitted energy and O₂'s fitted energy.", "The magnetic order is undecided, since the lowest states are too close to rank with confidence.", "The gap depends on the order: in r²SCAN+U and on the same k-points, another state, with opposed spins and no net moment, has a gap that is 0.15 eV wider.", "Occupations of the d shells' natural orbitals, out of 1 for each spin, with U = 1 eV on V: V, majority 0.99, 0.34, 0.31, 0.22, 0.21 and minority 0.30, 0.29, 0.18 × 2, 0.14.", "The electrons with a U may settle in several states, and this is the lowest that a search found in this cell. The orbitals with a U have less symmetry than the starting structure, and the atoms were free to follow.", "Whether the band gap is direct is left open, since the calculated cell is nearly 4 copies of a smaller one, whose bands it folds together."]}, "run_times": {"relaxation_and_ground_state": ["The learned potential PET-OMat, first guess at the structure, which DFT may not use (20 atoms): 8 s on 4 vCPUs (Intel Xeon).", "r²SCAN+U single point (20 atoms, 32 k-points, spin-polarised): 31 s on 4 vCPUs (Intel Xeon).", "r²SCAN+U search for the lowest filling of the orbitals, 3 runs (20 atoms, spin-polarised, light settings): from 14 s (16 k-points) to 2.7 min (3×3×3 k-mesh) on 4 vCPUs, summing to 5.5 min.", "r²SCAN+U single point, 15 runs: from 7 s (20 atoms, 3×3×3 k-mesh, light settings) to 27 s (40 atoms, 16 k-points, spin-polarised, light settings) on 4 vCPUs, summing to 4.2 min.", "r²SCAN+U single point (40 atoms, 16 k-points, spin-polarised, light settings): 10 s on 16 vCPUs (AMD EPYC).", "r²SCAN+U relaxation (20 atoms, 32 k-points, spin-polarised, 5 steps): 27 s on 4 vCPUs (AMD EPYC).", "r²SCAN+U relaxation, 5 runs (spin-polarised): from 14 s (20 atoms, 32 k-points, 4 steps) to 85 s (40 atoms, 108 k-points, 2 steps) on 16 vCPUs, summing to 2.8 min.", "r²SCAN+U single point with band energies, 2 runs (20 atoms, 6×6×6 k-mesh, spin-polarised): 15 s (bands at 8 k-points) and 22 s (bands at 46 k-points) on 16 vCPUs (AMD EPYC).", "r²SCAN+U single point with band energies (20 atoms, 3×3×3 k-mesh, bands at 13 k-points, spin-polarised): 24 s on 4 vCPUs (Intel Xeon).", "r²SCAN+U+SOC single point with band energies (20 atoms, 3×3×3 k-mesh, bands at 13 k-points): 29 s on 16 vCPUs (AMD EPYC).", "Together these used 1.8 vCPU-hours."]}}